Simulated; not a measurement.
{"series": "dissociative adsorption, as the reaction changes (crystal: Si; face: (001)-2×1; cover of the other sites: H; a guest atom: with one C atom just under the site; at the two atoms of one dimer (bare Si and bare Si))", "what_changes": "the reaction", "about": "These values are gathered from the members' own records, and the series may have further members that aren't given here. A pair of members is compared in the methods that have both. The methods disagree on it if two put it in opposite orders, each by more than any stated margin, and it's otherwise too close to tell if one is within that margin. Signs are counted likewise. A percentage is null where the mean size is within the margin. Agreement between methods doesn't show that they're right.", "quantities": [{"quantity": "the barrier from the lowest earlier minimum on the surface to the saddle, in eV", "methods_and_checks": [{"for": ["B₂H₆(g) → BH₃* + BH₃(g)"], "about": "Plane-wave PAW DFT on slabs in the DFT code, with no zero-point terms. A learned potential proposed the structures, r²SCAN+rVV10 converged them, and any other method is a single point on those. This sort of step missed our check against measurements. Against 3 measured activation energies of hydrides' and HCl's sticking on Si(001) and Ge(001), with zero-point terms added and the lowest of our mechanisms for each, r²SCAN+rVV10 was off by 0.33 eV on average (98% of their mean size), and too low in each. On the same structures the error was 0.26 eV (77%) in HSE06-D3(BJ), 0.21 eV (62%) in rev-vdW-DF2, 0.19 eV (57%) in RPBE. An apparent activation energy of sticking is only a rough measure of the saddle's energy from the gas. RPBE has no dispersion term, so can put a state that dispersion binds, as it does a large adsorbed molecule, far too high. The methods' agreement is therefore also counted without it."}, {"for": ["Ge₂H₆(g) → GeH₃* + GeH₃*", "SiHCl₃(g) → SiHCl₂* + Cl*", "SiH₂Cl₂(g) → SiH₂Cl* + Cl*", "Si₂H₆(g) → SiH₃* + SiH₃*"], "about": "Plane-wave PAW DFT on slabs in the DFT code, with no zero-point terms. A learned potential proposed the structures, r²SCAN+rVV10 converged them, and any other method is a single point on those. This sort of step missed our check against measurements. Against 3 measured activation energies of hydrides' and HCl's sticking on Si(001) and Ge(001), with zero-point terms added and the lowest of our mechanisms for each, r²SCAN+rVV10 was off by 0.33 eV on average (98% of their mean size), and too low in each. On the same structures the error was 0.26 eV (77%) in HSE06-D3(BJ), 0.21 eV (62%) in rev-vdW-DF2, 0.19 eV (57%) in RPBE. An apparent activation energy of sticking is only a rough measure of the saddle's energy from the gas. RPBE has no dispersion term, so can put a state that dispersion binds, as it does a large adsorbed molecule, far too high. The methods' agreement is therefore also counted without it. A value “on a cluster” is a hybrid's on the slab, corrected to the named method on a cluster that is cut from it, and so isn't independent of that hybrid's."}], "members": [{"member": "B₂H₆(g) → BH₃* + BH₃(g)", "note": "Only a part of the step has a saddle."}, {"member": "Ge₂H₆(g) → GeH₃* + GeH₃*", "note": "Its own record lists a doubt.", "r²SCAN+rVV10": 0.82, "HSE06-D3(BJ)": 0.67, "rev-vdW-DF2": 0.81, "RPBE": 1.22, "ωB97M-V on a cluster": 0.77}, {"member": "SiHCl₃(g) → SiHCl₂* + Cl*", "r²SCAN+rVV10": 0.16, "HSE06-D3(BJ)": 0.09, "rev-vdW-DF2": 0.18, "RPBE": 0.26, "ωB97M-V on a cluster": 0.18}, {"member": "SiH₂Cl₂(g) → SiH₂Cl* + Cl*", "r²SCAN+rVV10": 0.05, "HSE06-D3(BJ)": 0.0, "rev-vdW-DF2": 0.07, "RPBE": 0.05, "ωB97M-V on a cluster": 0.09}, {"member": "Si₂H₆(g) → SiH₃* + SiH₃*", "note": "Its own record lists a doubt.", "r²SCAN+rVV10": 0.52, "CCSD(T) on a cluster": 0.73, "HSE06-D3(BJ)": 0.57, "rev-vdW-DF2": 0.53, "RPBE": 0.53, "ωB97M-V on a cluster": 0.73}], "agreement": {"margin": 0.03, "all methods but RPBE and ωB97M-V on a cluster and CCSD(T) on a cluster": {"on_each_member's_sign": {"agree": 3, "disagree": 0, "too_close_to_tell": 1}, "on_each_pair's_order": {"agree": 6, "disagree": 0}}, "all methods": {"on_each_member's_sign": {"agree": 3, "disagree": 0, "too_close_to_tell": 1}, "on_each_pair's_order": {"agree": 6, "disagree": 0}}, "HSE06-D3(BJ) against r²SCAN+rVV10": {"on_each_member's_sign": {"agree": 3, "disagree": 0, "too_close_to_tell": 1}, "on_each_pair's_order": {"agree": 6, "disagree": 0}, "mean_difference": -0.055, "mean_absolute_difference_as_percent_of_the_mean_size": 20.6, "mean_absolute_difference_in_changes_between_members_as_percent_of_their_mean_size": 23.2}, "rev-vdW-DF2 against r²SCAN+rVV10": {"on_each_member's_sign": {"agree": 4, "disagree": 0}, "on_each_pair's_order": {"agree": 6, "disagree": 0}, "mean_difference": 0.01, "mean_absolute_difference_as_percent_of_the_mean_size": 3.9, "mean_absolute_difference_in_changes_between_members_as_percent_of_their_mean_size": 3.7}, "RPBE against r²SCAN+rVV10": {"on_each_member's_sign": {"agree": 4, "disagree": 0}, "on_each_pair's_order": {"agree": 6, "disagree": 0}, "mean_difference": 0.128, "mean_absolute_difference_as_percent_of_the_mean_size": 32.9, "mean_absolute_difference_in_changes_between_members_as_percent_of_their_mean_size": 48.3}, "ωB97M-V on a cluster against r²SCAN+rVV10": {"on_each_member's_sign": {"agree": 4, "disagree": 0}, "on_each_pair's_order": {"agree": 6, "disagree": 0}, "mean_difference": 0.055, "mean_absolute_difference_as_percent_of_the_mean_size": 20.6, "mean_absolute_difference_in_changes_between_members_as_percent_of_their_mean_size": 30.0}}}, {"quantity": "the largest rise on the whole way from the reactants to the products, any desorption included, in eV", "methods_and_checks": [{"for": ["B₂H₆(g) → BH₃* + BH₃(g)"], "about": "Plane-wave PAW DFT on slabs in the DFT code, with no zero-point terms. A learned potential proposed the structures, r²SCAN+rVV10 converged them, and any other method is a single point on those. This sort of step missed our check against measurements. Against 3 measured activation energies of hydrides' and HCl's sticking on Si(001) and Ge(001), with zero-point terms added and the lowest of our mechanisms for each, r²SCAN+rVV10 was off by 0.33 eV on average (98% of their mean size), and too low in each. On the same structures the error was 0.26 eV (77%) in HSE06-D3(BJ), 0.21 eV (62%) in rev-vdW-DF2, 0.19 eV (57%) in RPBE. An apparent activation energy of sticking is only a rough measure of the saddle's energy from the gas. RPBE has no dispersion term, so can put a state that dispersion binds, as it does a large adsorbed molecule, far too high. The methods' agreement is therefore also counted without it."}, {"for": ["Ge₂H₆(g) → GeH₃* + GeH₃*", "SiHCl₃(g) → SiHCl₂* + Cl*", "SiH₂Cl₂(g) → SiH₂Cl* + Cl*", "Si₂H₆(g) → SiH₃* + SiH₃*"], "about": "Plane-wave PAW DFT on slabs in the DFT code, with no zero-point terms. A learned potential proposed the structures, r²SCAN+rVV10 converged them, and any other method is a single point on those. This sort of step missed our check against measurements. Against 3 measured activation energies of hydrides' and HCl's sticking on Si(001) and Ge(001), with zero-point terms added and the lowest of our mechanisms for each, r²SCAN+rVV10 was off by 0.33 eV on average (98% of their mean size), and too low in each. On the same structures the error was 0.26 eV (77%) in HSE06-D3(BJ), 0.21 eV (62%) in rev-vdW-DF2, 0.19 eV (57%) in RPBE. An apparent activation energy of sticking is only a rough measure of the saddle's energy from the gas. RPBE has no dispersion term, so can put a state that dispersion binds, as it does a large adsorbed molecule, far too high. The methods' agreement is therefore also counted without it. A value “on a cluster” is a hybrid's on the slab, corrected to the named method on a cluster that is cut from it, and so isn't independent of that hybrid's."}], "members": [{"member": "B₂H₆(g) → BH₃* + BH₃(g)", "r²SCAN+rVV10": 0.58, "HSE06-D3(BJ)": 0.64, "rev-vdW-DF2": 0.56, "RPBE": 0.31}, {"member": "Ge₂H₆(g) → GeH₃* + GeH₃*", "note": "Its own record lists a doubt.", "r²SCAN+rVV10": 0.82, "HSE06-D3(BJ)": 0.67, "rev-vdW-DF2": 0.81, "RPBE": 1.27, "ωB97M-V on a cluster": 0.77}, {"member": "SiHCl₃(g) → SiHCl₂* + Cl*", "r²SCAN+rVV10": 0.16, "HSE06-D3(BJ)": 0.09, "rev-vdW-DF2": 0.18, "RPBE": 0.46, "ωB97M-V on a cluster": 0.18}, {"member": "SiH₂Cl₂(g) → SiH₂Cl* + Cl*", "r²SCAN+rVV10": 0.05, "HSE06-D3(BJ)": 0.0, "rev-vdW-DF2": 0.07, "RPBE": 0.2, "ωB97M-V on a cluster": 0.09}, {"member": "Si₂H₆(g) → SiH₃* + SiH₃*", "note": "Its own record lists a doubt.", "r²SCAN+rVV10": 0.52, "CCSD(T) on a cluster": 0.73, "HSE06-D3(BJ)": 0.57, "rev-vdW-DF2": 0.53, "RPBE": 0.68, "ωB97M-V on a cluster": 0.73}], "agreement": {"margin": 0.03, "all methods but RPBE and ωB97M-V on a cluster and CCSD(T) on a cluster": {"on_each_member's_sign": {"agree": 4, "disagree": 0, "too_close_to_tell": 1}, "on_each_pair's_order": {"agree": 8, "disagree": 0, "too_close_to_tell": 2}}, "all methods": {"on_each_member's_sign": {"agree": 4, "disagree": 0, "too_close_to_tell": 1}, "on_each_pair's_order": {"agree": 7, "disagree": 2, "too_close_to_tell": 1}}, "HSE06-D3(BJ) against r²SCAN+rVV10": {"on_each_member's_sign": {"agree": 4, "disagree": 0, "too_close_to_tell": 1}, "on_each_pair's_order": {"agree": 9, "disagree": 0, "too_close_to_tell": 1}, "mean_difference": -0.032, "mean_absolute_difference_as_percent_of_the_mean_size": 17.8, "mean_absolute_difference_in_changes_between_members_as_percent_of_their_mean_size": 27.6}, "rev-vdW-DF2 against r²SCAN+rVV10": {"on_each_member's_sign": {"agree": 5, "disagree": 0}, "on_each_pair's_order": {"agree": 9, "disagree": 0, "too_close_to_tell": 1}, "mean_difference": 0.004, "mean_absolute_difference_as_percent_of_the_mean_size": 3.8, "mean_absolute_difference_in_changes_between_members_as_percent_of_their_mean_size": 5.6}, "RPBE against r²SCAN+rVV10": {"on_each_member's_sign": {"agree": 5, "disagree": 0}, "on_each_pair's_order": {"agree": 8, "disagree": 2}, "mean_difference": 0.158, "mean_absolute_difference_as_percent_of_the_mean_size": 62.4, "mean_absolute_difference_in_changes_between_members_as_percent_of_their_mean_size": 81.1}, "ωB97M-V on a cluster against r²SCAN+rVV10": {"on_each_member's_sign": {"agree": 4, "disagree": 0}, "on_each_pair's_order": {"agree": 6, "disagree": 0}, "mean_difference": 0.055, "mean_absolute_difference_as_percent_of_the_mean_size": 20.6, "mean_absolute_difference_in_changes_between_members_as_percent_of_their_mean_size": 30.0}}}, {"quantity": "the saddle's energy from the gas, in eV", "methods_and_checks": [{"for": ["B₂H₆(g) → BH₃* + BH₃(g)"], "about": "Plane-wave PAW DFT on slabs in the DFT code, with no zero-point terms. A learned potential proposed the structures, r²SCAN+rVV10 converged them, and any other method is a single point on those. This sort of step missed our check against measurements. Against 3 measured activation energies of hydrides' and HCl's sticking on Si(001) and Ge(001), with zero-point terms added and the lowest of our mechanisms for each, r²SCAN+rVV10 was off by 0.33 eV on average (98% of their mean size), and too low in each. On the same structures the error was 0.26 eV (77%) in HSE06-D3(BJ), 0.21 eV (62%) in rev-vdW-DF2, 0.19 eV (57%) in RPBE. An apparent activation energy of sticking is only a rough measure of the saddle's energy from the gas. RPBE has no dispersion term, so can put a state that dispersion binds, as it does a large adsorbed molecule, far too high. The methods' agreement is therefore also counted without it."}, {"for": ["Ge₂H₆(g) → GeH₃* + GeH₃*", "SiHCl₃(g) → SiHCl₂* + Cl*", "SiH₂Cl₂(g) → SiH₂Cl* + Cl*", "Si₂H₆(g) → SiH₃* + SiH₃*"], "about": "Plane-wave PAW DFT on slabs in the DFT code, with no zero-point terms. A learned potential proposed the structures, r²SCAN+rVV10 converged them, and any other method is a single point on those. This sort of step missed our check against measurements. Against 3 measured activation energies of hydrides' and HCl's sticking on Si(001) and Ge(001), with zero-point terms added and the lowest of our mechanisms for each, r²SCAN+rVV10 was off by 0.33 eV on average (98% of their mean size), and too low in each. On the same structures the error was 0.26 eV (77%) in HSE06-D3(BJ), 0.21 eV (62%) in rev-vdW-DF2, 0.19 eV (57%) in RPBE. An apparent activation energy of sticking is only a rough measure of the saddle's energy from the gas. RPBE has no dispersion term, so can put a state that dispersion binds, as it does a large adsorbed molecule, far too high. The methods' agreement is therefore also counted without it. A value “on a cluster” is a hybrid's on the slab, corrected to the named method on a cluster that is cut from it, and so isn't independent of that hybrid's."}], "members": [{"member": "B₂H₆(g) → BH₃* + BH₃(g)", "note": "Only a part of the step has a saddle."}, {"member": "Ge₂H₆(g) → GeH₃* + GeH₃*", "note": "Its own record lists a doubt.", "r²SCAN+rVV10": 0.28, "HSE06-D3(BJ)": -0.06, "rev-vdW-DF2": 0.27, "RPBE": 1.27, "ωB97M-V on a cluster": 0.13}, {"member": "SiHCl₃(g) → SiHCl₂* + Cl*", "r²SCAN+rVV10": -0.24, "HSE06-D3(BJ)": -0.5, "rev-vdW-DF2": -0.24, "RPBE": 0.46, "ωB97M-V on a cluster": -0.38}, {"member": "SiH₂Cl₂(g) → SiH₂Cl* + Cl*", "r²SCAN+rVV10": -0.39, "HSE06-D3(BJ)": -0.63, "rev-vdW-DF2": -0.37, "RPBE": 0.2, "ωB97M-V on a cluster": -0.51}, {"member": "Si₂H₆(g) → SiH₃* + SiH₃*", "note": "Its own record lists a doubt.", "r²SCAN+rVV10": 0.04, "CCSD(T) on a cluster": 0.2, "HSE06-D3(BJ)": -0.13, "rev-vdW-DF2": 0.07, "RPBE": 0.68, "ωB97M-V on a cluster": 0.11}], "agreement": {"margin": 0.03, "all methods but RPBE and ωB97M-V on a cluster and CCSD(T) on a cluster": {"on_each_member's_sign": {"agree": 2, "disagree": 2}, "on_each_pair's_order": {"agree": 6, "disagree": 0}}, "all methods": {"on_each_member's_sign": {"agree": 0, "disagree": 4}, "on_each_pair's_order": {"agree": 5, "disagree": 0, "too_close_to_tell": 1}}, "HSE06-D3(BJ) against r²SCAN+rVV10": {"on_each_member's_sign": {"agree": 2, "disagree": 2}, "on_each_pair's_order": {"agree": 6, "disagree": 0}, "mean_difference": -0.253, "mean_absolute_difference_as_percent_of_the_mean_size": 106.3, "mean_absolute_difference_in_changes_between_members_as_percent_of_their_mean_size": 23.1}, "rev-vdW-DF2 against r²SCAN+rVV10": {"on_each_member's_sign": {"agree": 4, "disagree": 0}, "on_each_pair's_order": {"agree": 6, "disagree": 0}, "mean_difference": 0.01, "mean_absolute_difference_as_percent_of_the_mean_size": 6.3, "mean_absolute_difference_in_changes_between_members_as_percent_of_their_mean_size": 6.1}, "RPBE against r²SCAN+rVV10": {"on_each_member's_sign": {"agree": 2, "disagree": 2}, "on_each_pair's_order": {"agree": 6, "disagree": 0}, "mean_difference": 0.73, "mean_absolute_difference_as_percent_of_the_mean_size": 307.4, "mean_absolute_difference_in_changes_between_members_as_percent_of_their_mean_size": 55.0}, "ωB97M-V on a cluster against r²SCAN+rVV10": {"on_each_member's_sign": {"agree": 4, "disagree": 0}, "on_each_pair's_order": {"agree": 5, "disagree": 0, "too_close_to_tell": 1}, "mean_difference": -0.085, "mean_absolute_difference_as_percent_of_the_mean_size": 50.5, "mean_absolute_difference_in_changes_between_members_as_percent_of_their_mean_size": 29.7}}}, {"quantity": "the adsorption energy, in eV", "methods_and_checks": [{"for": ["B₂H₆(g) → BH₃* + BH₃(g)"], "about": "Plane-wave PAW DFT on slabs in the DFT code, with no zero-point terms. A learned potential proposed the structures, r²SCAN+rVV10 converged them, and any other method is a single point on those. This sort of step missed our check against measurements. Against 3 measured activation energies of hydrides' and HCl's sticking on Si(001) and Ge(001), with zero-point terms added and the lowest of our mechanisms for each, r²SCAN+rVV10 was off by 0.33 eV on average (98% of their mean size), and too low in each. On the same structures the error was 0.26 eV (77%) in HSE06-D3(BJ), 0.21 eV (62%) in rev-vdW-DF2, 0.19 eV (57%) in RPBE. An apparent activation energy of sticking is only a rough measure of the saddle's energy from the gas. RPBE has no dispersion term, so can put a state that dispersion binds, as it does a large adsorbed molecule, far too high. The methods' agreement is therefore also counted without it."}, {"for": ["Ge₂H₆(g) → GeH₃* + GeH₃*", "SiHCl₃(g) → SiHCl₂* + Cl*", "SiH₂Cl₂(g) → SiH₂Cl* + Cl*", "Si₂H₆(g) → SiH₃* + SiH₃*"], "about": "Plane-wave PAW DFT on slabs in the DFT code, with no zero-point terms. A learned potential proposed the structures, r²SCAN+rVV10 converged them, and any other method is a single point on those. This sort of step missed our check against measurements. Against 3 measured activation energies of hydrides' and HCl's sticking on Si(001) and Ge(001), with zero-point terms added and the lowest of our mechanisms for each, r²SCAN+rVV10 was off by 0.33 eV on average (98% of their mean size), and too low in each. On the same structures the error was 0.26 eV (77%) in HSE06-D3(BJ), 0.21 eV (62%) in rev-vdW-DF2, 0.19 eV (57%) in RPBE. An apparent activation energy of sticking is only a rough measure of the saddle's energy from the gas. RPBE has no dispersion term, so can put a state that dispersion binds, as it does a large adsorbed molecule, far too high. The methods' agreement is therefore also counted without it. A value “on a cluster” is a hybrid's on the slab, corrected to the named method on a cluster that is cut from it, and so isn't independent of that hybrid's."}], "members": [{"member": "B₂H₆(g) → BH₃* + BH₃(g)", "r²SCAN+rVV10": -0.36, "HSE06-D3(BJ)": -0.47, "rev-vdW-DF2": -0.37, "RPBE": 0.19}, {"member": "Ge₂H₆(g) → GeH₃* + GeH₃*", "note": "Its own record lists a doubt.", "r²SCAN+rVV10": -0.54, "HSE06-D3(BJ)": -0.74, "rev-vdW-DF2": -0.54, "RPBE": 0.05, "ωB97M-V on a cluster": -0.63}, {"member": "SiHCl₃(g) → SiHCl₂* + Cl*", "r²SCAN+rVV10": -0.4, "HSE06-D3(BJ)": -0.59, "rev-vdW-DF2": -0.42, "RPBE": 0.21, "ωB97M-V on a cluster": -0.56}, {"member": "SiH₂Cl₂(g) → SiH₂Cl* + Cl*", "r²SCAN+rVV10": -0.44, "HSE06-D3(BJ)": -0.63, "rev-vdW-DF2": -0.44, "RPBE": 0.15, "ωB97M-V on a cluster": -0.6}, {"member": "Si₂H₆(g) → SiH₃* + SiH₃*", "note": "Its own record lists a doubt.", "r²SCAN+rVV10": -0.47, "CCSD(T) on a cluster": -0.53, "HSE06-D3(BJ)": -0.7, "rev-vdW-DF2": -0.47, "RPBE": 0.15, "ωB97M-V on a cluster": -0.61}], "agreement": {"margin": 0.03, "all methods but RPBE and ωB97M-V on a cluster and CCSD(T) on a cluster": {"on_each_member's_sign": {"agree": 5, "disagree": 0}, "on_each_pair's_order": {"agree": 8, "disagree": 0, "too_close_to_tell": 2}}, "all methods": {"on_each_member's_sign": {"agree": 0, "disagree": 5}, "on_each_pair's_order": {"agree": 5, "disagree": 0, "too_close_to_tell": 5}}, "HSE06-D3(BJ) against r²SCAN+rVV10": {"on_each_member's_sign": {"agree": 5, "disagree": 0}, "on_each_pair's_order": {"agree": 9, "disagree": 0, "too_close_to_tell": 1}, "mean_difference": -0.184, "mean_absolute_difference_as_percent_of_the_mean_size": 41.6, "mean_absolute_difference_in_changes_between_members_as_percent_of_their_mean_size": 58.1}, "rev-vdW-DF2 against r²SCAN+rVV10": {"on_each_member's_sign": {"agree": 5, "disagree": 0}, "on_each_pair's_order": {"agree": 8, "disagree": 0, "too_close_to_tell": 2}, "mean_difference": -0.006, "mean_absolute_difference_as_percent_of_the_mean_size": 1.4, "mean_absolute_difference_in_changes_between_members_as_percent_of_their_mean_size": 11.6}, "RPBE against r²SCAN+rVV10": {"on_each_member's_sign": {"agree": 0, "disagree": 5}, "on_each_pair's_order": {"agree": 8, "disagree": 0, "too_close_to_tell": 2}, "mean_difference": 0.592, "mean_absolute_difference_as_percent_of_the_mean_size": 133.9, "mean_absolute_difference_in_changes_between_members_as_percent_of_their_mean_size": 37.2}, "ωB97M-V on a cluster against r²SCAN+rVV10": {"on_each_member's_sign": {"agree": 4, "disagree": 0}, "on_each_pair's_order": {"agree": 3, "disagree": 0, "too_close_to_tell": 3}, "mean_difference": -0.138, "mean_absolute_difference_as_percent_of_the_mean_size": 29.7, "mean_absolute_difference_in_changes_between_members_as_percent_of_their_mean_size": 51.1}}}, {"quantity": "the reaction energy, in eV", "methods_and_checks": [{"for": ["B₂H₆(g) → BH₃* + BH₃(g)"], "about": "Plane-wave PAW DFT on slabs in the DFT code, with no zero-point terms. A learned potential proposed the structures, r²SCAN+rVV10 converged them, and any other method is a single point on those. This sort of step missed our check against measurements. Against 3 measured activation energies of hydrides' and HCl's sticking on Si(001) and Ge(001), with zero-point terms added and the lowest of our mechanisms for each, r²SCAN+rVV10 was off by 0.33 eV on average (98% of their mean size), and too low in each. On the same structures the error was 0.26 eV (77%) in HSE06-D3(BJ), 0.21 eV (62%) in rev-vdW-DF2, 0.19 eV (57%) in RPBE. An apparent activation energy of sticking is only a rough measure of the saddle's energy from the gas. RPBE has no dispersion term, so can put a state that dispersion binds, as it does a large adsorbed molecule, far too high. The methods' agreement is therefore also counted without it."}, {"for": ["Ge₂H₆(g) → GeH₃* + GeH₃*", "SiHCl₃(g) → SiHCl₂* + Cl*", "SiH₂Cl₂(g) → SiH₂Cl* + Cl*", "Si₂H₆(g) → SiH₃* + SiH₃*"], "about": "Plane-wave PAW DFT on slabs in the DFT code, with no zero-point terms. A learned potential proposed the structures, r²SCAN+rVV10 converged them, and any other method is a single point on those. This sort of step missed our check against measurements. Against 3 measured activation energies of hydrides' and HCl's sticking on Si(001) and Ge(001), with zero-point terms added and the lowest of our mechanisms for each, r²SCAN+rVV10 was off by 0.33 eV on average (98% of their mean size), and too low in each. On the same structures the error was 0.26 eV (77%) in HSE06-D3(BJ), 0.21 eV (62%) in rev-vdW-DF2, 0.19 eV (57%) in RPBE. An apparent activation energy of sticking is only a rough measure of the saddle's energy from the gas. RPBE has no dispersion term, so can put a state that dispersion binds, as it does a large adsorbed molecule, far too high. The methods' agreement is therefore also counted without it. A value “on a cluster” is a hybrid's on the slab, corrected to the named method on a cluster that is cut from it, and so isn't independent of that hybrid's."}], "members": [{"member": "B₂H₆(g) → BH₃* + BH₃(g)", "r²SCAN+rVV10": -0.16, "HSE06-D3(BJ)": -0.16, "rev-vdW-DF2": -0.04, "RPBE": 0.2}, {"member": "Ge₂H₆(g) → GeH₃* + GeH₃*", "note": "Its own record lists a doubt.", "r²SCAN+rVV10": -2.68, "HSE06-D3(BJ)": -2.93, "rev-vdW-DF2": -2.48, "RPBE": -1.75, "ωB97M-V on a cluster": -2.82}, {"member": "SiHCl₃(g) → SiHCl₂* + Cl*", "r²SCAN+rVV10": -2.61, "HSE06-D3(BJ)": -2.86, "rev-vdW-DF2": -2.44, "RPBE": -1.61, "ωB97M-V on a cluster": -2.75}, {"member": "SiH₂Cl₂(g) → SiH₂Cl* + Cl*", "r²SCAN+rVV10": -2.56, "HSE06-D3(BJ)": -2.78, "rev-vdW-DF2": -2.38, "RPBE": -1.68}, {"member": "Si₂H₆(g) → SiH₃* + SiH₃*", "note": "Its own record lists a doubt.", "r²SCAN+rVV10": -2.68, "CCSD(T) on a cluster": -2.8, "HSE06-D3(BJ)": -2.92, "rev-vdW-DF2": -2.5, "RPBE": -1.78, "ωB97M-V on a cluster": -2.8}], "agreement": {"margin": 0.03, "all methods but RPBE and ωB97M-V on a cluster and CCSD(T) on a cluster": {"on_each_member's_sign": {"agree": 5, "disagree": 0}, "on_each_pair's_order": {"agree": 9, "disagree": 0, "too_close_to_tell": 1}}, "all methods": {"on_each_member's_sign": {"agree": 4, "disagree": 1}, "on_each_pair's_order": {"agree": 8, "disagree": 1, "too_close_to_tell": 1}}, "HSE06-D3(BJ) against r²SCAN+rVV10": {"on_each_member's_sign": {"agree": 5, "disagree": 0}, "on_each_pair's_order": {"agree": 9, "disagree": 0, "too_close_to_tell": 1}, "mean_difference": -0.192, "mean_absolute_difference_as_percent_of_the_mean_size": 9.0, "mean_absolute_difference_in_changes_between_members_as_percent_of_their_mean_size": 10.3}, "rev-vdW-DF2 against r²SCAN+rVV10": {"on_each_member's_sign": {"agree": 5, "disagree": 0}, "on_each_pair's_order": {"agree": 9, "disagree": 0, "too_close_to_tell": 1}, "mean_difference": 0.17, "mean_absolute_difference_as_percent_of_the_mean_size": 8.0, "mean_absolute_difference_in_changes_between_members_as_percent_of_their_mean_size": 3.3}, "RPBE against r²SCAN+rVV10": {"on_each_member's_sign": {"agree": 4, "disagree": 1}, "on_each_pair's_order": {"agree": 8, "disagree": 1, "too_close_to_tell": 1}, "mean_difference": 0.814, "mean_absolute_difference_as_percent_of_the_mean_size": 38.1, "mean_absolute_difference_in_changes_between_members_as_percent_of_their_mean_size": 25.8}, "ωB97M-V on a cluster against r²SCAN+rVV10": {"on_each_member's_sign": {"agree": 3, "disagree": 0}, "on_each_pair's_order": {"agree": 2, "disagree": 0, "too_close_to_tell": 1}, "mean_difference": -0.133, "mean_absolute_difference_as_percent_of_the_mean_size": 5.0, "mean_absolute_difference_in_changes_between_members_as_percent_of_their_mean_size": 28.6}}}]}